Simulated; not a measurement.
{"formula": "Cs2Mg3GeAs4", "space_group": "C222", "property": "band gap", "method": {"name": "HSE06, without phonons or spin–orbit coupling, but for the values that name the coupling", "program": "dft", "known_error": "In our tests on 150 semiconductors to which it gave 1 to 4 eV, HSE06 missed the measured gap by 0.3 eV on average, and was up to about 1 eV too narrow in ionic ones."}, "notes": ["HSE06's band edges were sought on its k-mesh, at points where the ground state's bands lie at or near their edges, and where its own levels pointed to a narrower gap. So a place that symmetry doesn't fix is usually taken from those bands, and is only rough.", "Coordinates of k are in the reciprocal axes of the conventional cell."], "structure": {"cell": {"a": 6.153, "b": 14.983, "c": 6.146}, "sites": [["Cs", "4k", 0.25, 0.25, 0.2483], ["Mg", "2a", 0, 0, 0], ["Mg", "2b", 0, 0.5, 0], ["Mg", "2c", 0.5, 0, 0.5], ["Ge", "2d", 0, 0, 0.5], ["As", "8l", 0.2334, 0.0987, 0.7332]], "relaxed_in": "r²SCAN+rVV10", "starting_structure": "a calculated one, made by putting other elements into a structure from the Materials Project or the Crystallography Open Database and relaxing it with the learned potential PET-OMat"}, "values": {"band_gap_eV": 1.38, "gap_type": "indirect", "valence_top_at": "near k = (0, 0, 0.4)", "conduction_bottom_at": "Γ", "least_direct_gap_eV": 1.42, "least_direct_gap_at": "Γ", "band_gap_with_spin_orbit_eV": 1.36}, "ground_state": {"method": "r²SCAN+rVV10", "program": "dft", "energy_above_hull_meV_per_atom": 0, "band_gap_eV": 1.03, "magnetic_order": "none"}, "notes_on_the_results": {"notes": ["The gap with spin–orbit coupling is HSE06's, less the 0.02 eV that the coupling takes from the gap in r²SCAN on this structure.", "In r²SCAN the coupling makes the gap direct."]}, "run_times": {"this_property": ["HSE06 single point with band energies, 2 runs (10 atoms, 75 k-points): 45 s (bands at 6 k-points) and 55 s (bands at 1 k-point) on 16 vCPUs (Intel Xeon).", "r²SCAN single point, 2 runs (10 atoms): 15 s (36 k-points) and 28 s (144 k-points) on 4 vCPUs (Intel Xeon).", "r²SCAN single point with band energies, 2 runs (10 atoms, 36 k-points): 24 s (bands at 33 k-points) and 50 s (bands at 64 k-points) on 4 vCPUs (Intel Xeon).", "r²SCAN+SOC single point with band energies (10 atoms, 36 k-points, with a search for the band edges over many further k-points): 55 s on 16 vCPUs (Intel Xeon).", "Together these used 49 vCPU-minutes.", "Of these, the runs added for a study of the band edges with spin–orbit coupling (methods run: r²SCAN, r²SCAN+SOC) used 22 vCPU-minutes.", "A calculation may also rest on runs that weren't added for it."]}}